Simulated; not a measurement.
{"formula": "GeVTe4", "space_group": "Cmc2_1", "property": "orbital make-up of the electronic states", "method": {"name": "r²SCAN+rVV10, with Löwdin's projections of the states", "program": "our DFT code", "known_error": "In our tests on 61 crystals, our DFT code and VASP agreed within 0.05 eV on a centre and 1 point on a share nine times in ten, but another choice of orbitals often changes a share by 10 to 60% of itself, and typically moves a centre by 0.1 eV, or by 0.3 for an early metal's d and 0.7 for a metal's p."}, "notes": ["Our DFT code projects the states on free atoms' orbitals, made orthogonal by Löwdin's method, and our own script averages over energy, so counts and shares are approximate.", "A shell's centre is the mean energy of the middle 80% of its filled states, over all its element's atoms, and its marks are the means around their 10% and 90% points. Its count includes its share of the bonds, so a formally empty shell has one too.", "Energies are from the valence-band top, and states are counted down to −17 eV. A shell may have gaps between its marks, so its centre is a mean and needn't be a level. Weight in a distant band can pull a mark far out, and the centre too.", "The shares of the highest filled and the lowest empty state are means over any states that are degenerate with them. Those within 0.3 eV can differ, since a flatter band nearby can outweigh that state.", "The rest of the states lies in shells that aren't named, such as most elements' outer s, or in no orbital, as between the atoms. Most metals' empty p shells aren't projected on, so their neighbours' counts and shares take in part of that weight.", "These states are calculated without spin–orbit coupling, which would split Te 5p.", "The remaining notes are on the crystal's structure and ground state.", "Without a U, the gap in r²SCAN+rVV10 of a compound with moments on an open d shell can be several times too narrow.", "r²SCAN+rVV10 can choose the wrong magnetic order, or give one to a crystal that really has none."], "values": {"filled_shells": {"Ge 4s": {"electrons_per_atom": 1.6, "centre_eV": -8.23, "lower_mark_eV": -12.5, "upper_mark_eV": -2.7}, "Ge 4p": {"electrons_per_atom": 2.5, "centre_eV": null, "lower_mark_eV": null, "upper_mark_eV": -1.1}, "V 3d": {"electrons_per_atom": 3.9, "centre_eV": -1.48, "lower_mark_eV": -3.9, "upper_mark_eV": -0.4}, "Te 5s": {"electrons_per_atom": 1.8, "centre_eV": -11.17, "lower_mark_eV": -13.2, "upper_mark_eV": -6.6}, "Te 5p": {"electrons_per_atom": 4.2, "centre_eV": -2.84, "lower_mark_eV": -5.9, "upper_mark_eV": -0.8}}, "shares_within_0.3_eV_of_the_valence_band_top_percent": {"Te 5p": 61, "V 3d": 29, "Ge 4p": 5, "Ge 4s": 2, "Te 5s": 1, "the rest": 2}, "shares_within_0.3_eV_of_the_conduction_band_bottom_percent": {"Te 5p": 46, "V 3d": 40, "Ge 4s": 4, "Ge 4p": 3, "Te 5s": 2, "the rest": 4}, "shares_of_the_highest_filled_state_percent": {"Te 5p": 74, "V 3d": 19, "Ge 4p": 5, "the rest": 2}, "shares_of_the_lowest_empty_state_percent": {"Te 5p": 44, "V 3d": 27, "Ge 4p": 11, "Ge 4s": 7, "Te 5s": 6, "the rest": 5}}, "structure": {"cell": {"a": 3.937, "b": 15.878, "c": 10.725}, "sites": [["Ge", "4a", 0, 0.2319, 0], ["V", "4a", 0, 0.3432, 0.1836], ["Te", "4a", 0, 0.0273, 0.7183], ["Te", "4a", 0, 0.1067, 0.4988], ["Te", "4a", 0, 0.2733, 0.7563], ["Te", "4a", 0, 0.3781, 0.4538]], "relaxed_in": "r²SCAN+rVV10", "starting_structure": "a calculated one from the Open Quantum Materials Database"}, "ground_state": {"method": "r²SCAN+rVV10", "program": "our DFT code", "energy_above_hull_meV_per_atom": 64, "magnetic_order": "antiferromagnetic"}, "notes_on_the_results": {"notes": ["Part of Ge 4p lies far down, among the s bands, which pull its lower mark down to −11.3 eV, and can pull its centre too, which comes out at −4.17 eV, so neither is given as a value."]}, "run_times": {"this_property": ["Our DFT code, r²SCAN+rVV10 single point with density of states (24 atoms, 72 k-points, 336-point k-mesh for the density of states, spin-polarised): 11 min on 16 vCPUs (AMD EPYC)."]}}